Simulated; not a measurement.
{"what": "the C 1s, Ti 2p, Hf 4f and N 1s XPS lines at a defect", "defect": "C in place of O", "place": "in the electrode's outer plane at interface 1", "stack": "amorphous HfO₂ between TiN(001) electrodes with 5.2 more O per nm²", "series": ["XPS lines: Impurities in place of O at interface 1, in a stack of amorphous HfO₂ between TiN(001) electrodes with 5.2 more O per nm², by the element", "XPS lines: C in place of O at the interface, for amorphous HfO₂ between electrodes, by the electrode"], "model": "The clean cell has 301 atoms and an area of 116 Å², with sides of 10.8 and 10.8 Å. It repeats the electrode and the oxide with no vacuum, so it's a shorted capacitor with two interfaces, whose outer planes of metal are 20.0 Å apart. The electrode is 5 atomic planes of rock-salt TiN(001). It has r²SCAN's lattice. The oxide has 6 O atoms beyond its formula for each interface. So thin a glass lies partly in layers along the electrodes. In r²SCAN this glass's bands lie about 0.3 eV higher in its middle than near its faces, which a charged defect feels. The learned potential PET-MAD melted the oxide and cooled it over 19 ps to its bulk's density, with springs that kept the electrode whole and the layers from mixing. r²SCAN took the lowest of 3 such stacks, tried 14 local disturbances on it (none of the last round lowered it by over 0.06 eV), and relaxed its atoms and period. It is one model, and a real interface has many structures. A barrier comes from a straight line through the oxide's inner potentials, extended towards the metal, though in a glass they can bend. ", "method": "XPS binding energies by ΔSCF in VASP 6.6.1, with plane waves to 420 eV and PAW potentials, in the meta-GGA r²SCAN, the meta-GGA LAK and the GGA PBEsol, each self-consistent. A binding energy is the total energy with one core electron taken from one atom, less the ground state's, with the atoms held. The valence electrons relax about the hole. The hole is spherical and has no spin, and the other core electrons are frozen, so there are no multiplets, spin–orbit splittings, satellites or widths. The structures were relaxed beforehand in our DFT code's r²SCAN. The runs have the one k-point (¼, ¼, 0), 0.2 eV of Gaussian smearing and no spin. The electron goes to the Fermi level, so the cell stays neutral. The hole's periodic images are removed by this study's own model of a Gaussian charge between grounded plates, with the oxide's calculated optical permittivity. The metal's electrons screen the hole, partly on its own atom, whose gain is counted in the bands within about 1 eV of the Fermi level. Holes are made only in the metal and within about 5.5 Å of it, since in so small a cell a further one and its images can pull the oxide's conduction band down to the Fermi level. The defect has the lowest form that a search found near its site, from starts that were built by rule or proposed by learned potentials. It's named as it was built, and its bonds show what it became. Only a few of the added and near atoms have a hole. Most near ones were picked for a bond to an added atom or for the largest change of their potential in our DFT code, so they aren't typical. The Fermi level sets its charge. Its own images are removed by that model too, with the static permittivity and a charge that is fitted to the far atoms' levels. The PAW files are C, Hf_sv_GW, N, O and Ti_sv. Where mixing didn't settle, a run went on by direct minimisation, and any error from FEXCP is that first try's.", "known_errors": "Against measurements, this study's HSE06 values (r²SCAN's at metals) were off on average by 0.32 eV (28.4%) in 55 shifts of atoms at interfaces or defects (with the right sign in 50 of the 51 of 0.3 eV or more), 0.33 eV (12.1%) in 16 shifts between layers (with the right sign in 16 of the 16 of 0.3 eV or more) and 0.42 eV (42% of a typical shift of 1 eV) in 38 lines counted from another element's or from a metal's Fermi level. Our marks are 25% with nine right signs in ten for each of the first two groups, and 0.5 eV for the third. By those, the first misses. Without GeO₂'s values, whose miss led us to change Ge's PAW file, the first group was 0.29 eV (26.6%) off, and the first misses. 49 more measured values have no calculated one. A measured peak's assignment to a bonding is itself often inferred, and some were measured on another shell, as Ga's and Ge's 3d. As a test of the frozen core, HSE06's shifts between gas molecules were set against all-electron ΔSCF in PySCF: C 1s was, on average over 6 shifts, 0.09 eV (2%) off, mostly too large; Ti 2p was, in one shift, 0.29 eV (7%) too large; Hf 4f was, on average over 3 shifts, 0.29 eV (21%) too large; N 1s was, on average over 5 shifts, 0.07 eV (2%) off. The oxide's binding energies include this model's interface dipole, and are probably too high: against 18 measurements, such stacks' barriers for electrons in our DFT code's HSE06 were 0.8 eV off on average (25%) with oxidised interfaces and 1.3 eV (42%) with stoichiometric ones, mostly too low. In r²SCAN, in two stacks on Ru, a 4 × 4 mesh of k-points lowered the metal's line by 0.12 to 0.13 eV, which can be most of a metal atom's shift, and six of the oxide's by up to 0.06 eV (6% of a shift of 1 eV). In four stacks, twice the area moved eight of the oxide's lines by −0.07 to +0.12 eV. It raised most those whose hole draws part of an electron into the oxide, as happens where the barrier is low. ", "notes": ["With the defect, N122 lies 1.5 Å from its own site in the clean stack; C302 lies 2.6 Å from the site of O287, on which it was put; 6 bonds beyond the defect's own atoms have formed or broken, so the changes include a rearrangement of the stack.", "In r²SCAN this glass's bands lie about 0.3 eV higher in its middle than near its faces, which a charged defect feels. "], "conventions": "A shift is positive where the binding energy is higher, and counts from a layer's mean line in the clean stack: Ti 2p and N 1s from that of the electrode and Hf 4f from that of the amorphous HfO₂. A mean line is that of the layer's regular inner atoms, with their mean initial state and the mean screening of up to three of them. In the oxide they are those 3 to 5.5 Å from the metal, which screens them more than it would a thick film, and so unevenly that this zero is uncertain by a few tenths of an eV. A shift's initial-state part is that of the core's Kohn–Sham level in the ground state, and its final-state part is the rest, which comes from how the hole is screened. Each binding energy is calculated as a difference from the same line in a gas, and put on an absolute scale by the measured C 1s at 290.91 eV in CH₄ (as given in Huang, J. Chem. Theory Comput., 20, 7990, 2024), Ti 2p₃/₂ at 465.4 eV in TiCl₄ (as given in Kahk, Faraday Discuss., 236, 364, 2022) and N 1s at 405.56 eV in NH₃ (as given in Huang, J. Chem. Theory Comput., 20, 7990, 2024). A shift uses no measured value. Bader charges are our DFT code's, in r²SCAN, without the hole. Atoms keep their numbers in the clean stack. A depth counts from the plane that divides two layers, which an interface's own atoms can lie on either side of. Added atoms follow the last. A change is an atom's binding energy with the defect, less its own in the clean stack. Places in Å count from the defect's centre, with z across the layers.", "mean_lines_of_the_clean_stack": [{"line": "Ti 2p", "layer": "electrode", "inner_atoms": 13, "of_which_a_hole_counts_in_the_mean": 1, "shift_eV": "the zero", "Ti 2p₃/₂ binding energy from the Fermi level, eV": {"r²SCAN": 455.06, "LAK": 454.93, "PBEsol": 455.51}, "standard_deviation_of_their_initial_state_shifts_in_PBEsol_eV": 0.03}, {"line": "N 1s", "layer": "electrode", "inner_atoms": 13, "of_which_a_hole_counts_in_the_mean": 1, "shift_eV": "the zero", "N 1s binding energy from the Fermi level, eV": {"r²SCAN": 397.29, "LAK": 397.24, "PBEsol": 397.5}, "standard_deviation_of_their_initial_state_shifts_in_PBEsol_eV": 0.02}, {"line": "Hf 4f", "layer": "amorphous HfO₂", "inner_atoms": 15, "of_which_a_hole_counts_in_the_mean": 3, "shift_eV": "the zero", "Hf 4f binding energy from the Fermi level, less that of gaseous HfF₄ from the vacuum, eV": {"r²SCAN": -8.79, "LAK": -8.65, "PBEsol": -8.79}, "standard_deviation_of_their_initial_state_shifts_in_PBEsol_eV": 0.24, "part of the line that is screening by the other layers, in the continuum model, eV": -0.33}], "the_same_atoms_in_the_clean_stack": [{"atom": "Ti129", "place": "0.4 Å outside the electrode's outer plane at interface 1", "bonds_angstrom": {"O287": 1.729, "N122": 2.109, "N111": 2.136, "N121": 2.161, "N127": 2.252, "N99": 2.579}, "bader_charge": 2.05, "Ti 2p shift, eV": {"r²SCAN": 0.86, "LAK": 0.9, "PBEsol": 0.73}, "parts_of_PBEsol's_shift_eV": {"initial_state": 0.23, "final_state": 0.5}, "Ti 2p₃/₂ binding energy from the Fermi level, eV": {"r²SCAN": 455.92, "LAK": 455.83, "PBEsol": 456.23}}, {"atom": "Hf199", "place": "3.3 Å into the amorphous HfO₂ from the electrode's outer plane at interface 1", "bonds_angstrom": {"O209": 2.072, "O145": 2.215, "O287": 2.224, "O293": 2.229, "O236": 2.243, "O265": 2.248, "O294": 2.328, "O188": 2.416}, "bader_charge": 2.76, "Hf 4f shift, eV": {"r²SCAN": 0.61, "LAK": 0.61, "PBEsol": 0.57}, "parts_of_PBEsol's_shift_eV": {"initial_state": 0.76, "final_state": -0.19}, "Hf 4f binding energy from the Fermi level, less that of gaseous HfF₄ from the vacuum, eV": {"r²SCAN": -8.18, "LAK": -8.04, "PBEsol": -8.22}, "its_gain_of_electrons_with_the_hole_in_r²SCAN": 0.27}, {"atom": "N122", "place": "in the electrode's outer plane at interface 1", "bonds_angstrom": {"Ti102": 2.041, "Ti129": 2.109, "Ti116": 2.125, "Ti126": 2.129, "Ti125": 2.17}, "bader_charge": -1.66, "N 1s shift, eV": {"r²SCAN": -0.95, "LAK": -0.99, "PBEsol": -0.9}, "parts_of_PBEsol's_shift_eV": {"initial_state": -0.83, "final_state": -0.07}, "N 1s binding energy from the Fermi level, eV": {"r²SCAN": 396.34, "LAK": 396.25, "PBEsol": 396.6}}], "with_the_defect": [{"place": "in the electrode's outer plane at interface 1", "new_bonds_angstrom": {"Ti102–C302": 2.07, "Ti116–C302": 2.14, "N122–Hf199": 2.44, "N122–C302": 1.37, "Ti125–C302": 2.23, "Ti126–C302": 2.24, "Ti129–C302": 2.15, "Hf266–O268": 2.63}, "broken_bonds_angstrom": {"Ti102–N122": 3.33, "N122–Ti125": 2.78, "N122–Ti126": 3.08, "O188–Hf199": 2.94}, "atoms_with_a_hole": [{"atom": "C302", "which": "added", "place": "in the electrode's outer plane at interface 1", "bonds_angstrom": {"N122": 1.367, "Ti102": 2.075, "Ti116": 2.138, "Ti129": 2.154, "Ti125": 2.235, "Ti126": 2.241}, "bader_charge": -0.82, "C 1s binding energy from the Fermi level, eV": {"r²SCAN": 283.38, "LAK": 283.34, "PBEsol": 283.67}}, {"atom": "Ti129", "which": "bonded to the added C", "place": "in the electrode's outer plane at interface 1", "bonds_angstrom": {"N122": 1.995, "N99": 2.064, "N127": 2.079, "N111": 2.111, "N121": 2.151, "C302": 2.154}, "bader_charge": 1.91, "Ti 2p shift, eV": {"r²SCAN": 0.43, "LAK": 0.48, "PBEsol": 0.3}, "parts_of_PBEsol's_shift_eV": {"initial_state": 0.09, "final_state": 0.21}, "Ti 2p₃/₂ binding energy from the Fermi level, eV": {"r²SCAN": 455.49, "LAK": 455.41, "PBEsol": 455.81}, "change_eV": {"r²SCAN": -0.43, "LAK": -0.42, "PBEsol": -0.42}, "parts_of_PBEsol's_change_eV": {"initial_state": -0.14, "final_state": -0.28}}, {"atom": "Hf199", "which": "3.4 Å from the defect's centre", "place": "3.4 Å into the amorphous HfO₂ from the electrode's outer plane at interface 1", "bonds_angstrom": {"O209": 2.06, "O236": 2.065, "O293": 2.203, "O265": 2.203, "O145": 2.259, "O294": 2.331, "N122": 2.444}, "bader_charge": 2.72, "Hf 4f shift, eV": {"r²SCAN": 0.51, "LAK": 0.51, "PBEsol": 0.49}, "parts_of_PBEsol's_shift_eV": {"initial_state": 0.75, "final_state": -0.26}, "Hf 4f binding energy from the Fermi level, less that of gaseous HfF₄ from the vacuum, eV": {"r²SCAN": -8.27, "LAK": -8.14, "PBEsol": -8.3}, "its_gain_of_electrons_with_the_hole_in_r²SCAN": 0.23, "change_eV": {"r²SCAN": -0.09, "LAK": -0.1, "PBEsol": -0.08}, "parts_of_PBEsol's_change_eV": {"initial_state": -0.02, "final_state": -0.06}}, {"atom": "N122", "which": "bonded to the added C", "place": "1.2 Å outside the electrode's outer plane at interface 1", "bonds_angstrom": {"C302": 1.367, "Ti129": 1.995, "Ti116": 2.143, "Hf199": 2.444}, "bader_charge": -1.31, "N 1s shift, eV": {"r²SCAN": -0.42, "LAK": -0.44, "PBEsol": -0.42}, "parts_of_PBEsol's_shift_eV": {"initial_state": -0.42, "final_state": 0.0}, "N 1s binding energy from the Fermi level, eV": {"r²SCAN": 396.86, "LAK": 396.8, "PBEsol": 397.08}, "change_eV": {"r²SCAN": 0.52, "LAK": 0.55, "PBEsol": 0.48}, "parts_of_PBEsol's_change_eV": {"initial_state": 0.41, "final_state": 0.07}}], "near_atoms_angstrom": {"C302": [0.0, 0.0, 0.0], "N122": [-0.13, -0.7, 1.17], "Ti102": [-0.03, 0.03, -2.07], "Ti116": [-2.07, -0.44, 0.29], "Ti129": [0.38, -2.12, -0.13], "Ti125": [2.19, 0.43, 0.12], "Ti126": [-0.48, 2.19, 0.14], "O265": [-0.19, 1.98, 1.94], "O188": [2.04, 0.62, 1.87], "N121": [2.49, -1.67, -0.12], "N106": [-2.49, 1.69, -0.1], "N111": [-1.69, -2.5, -0.22], "N92": [-0.43, 2.08, -2.17], "N99": [0.4, -2.06, -2.2], "N114": [1.72, 2.5, -0.18], "N91": [2.07, 0.43, -2.19], "N82": [-2.09, -0.39, -2.2], "Hf199": [-0.48, 0.33, 3.36]}, "PBEsol's initial-state changes of the near atoms' lines, with no hole, eV": {"N122 1s": 0.41, "Ti102 2p": -0.03, "Ti116 2p": -0.19, "Ti129 2p": -0.14, "Ti125 2p": -0.23, "Ti126 2p": -0.05, "O265 1s": -0.04, "O188 1s": -0.19, "N121 1s": 0.06, "N106 1s": -0.01, "N111 1s": 0.07, "N92 1s": 0.09, "N99 1s": 0.27, "N114 1s": -0.08, "N91 1s": -0.04, "N82 1s": -0.06}}], "agreement_of_the_functionals_on_the_changes": {"margin": 0.1, "all methods": {"on_each_atom's_sign": {"agree": 2, "disagree": 0, "too_close_to_tell": 1}, "on_each_pair's_order": {"agree": 3, "disagree": 0}}, "LAK against r²SCAN": {"on_each_atom's_sign": {"agree": 2, "disagree": 0, "too_close_to_tell": 1}, "on_each_pair's_order": {"agree": 3, "disagree": 0}, "mean_difference": 0.01, "mean_absolute_difference_as_percent_of_the_mean_size": 4.8, "mean_absolute_difference_in_changes_between_atoms_as_percent_of_their_mean_size": 4.2}, "PBEsol against r²SCAN": {"on_each_atom's_sign": {"agree": 2, "disagree": 0, "too_close_to_tell": 1}, "on_each_pair's_order": {"agree": 3, "disagree": 0}, "mean_difference": -0.00667, "mean_absolute_difference_as_percent_of_the_mean_size": 5.8, "mean_absolute_difference_in_changes_between_atoms_as_percent_of_their_mean_size": 5.3}}, "median minutes for one hole on 32 CPUs, with each functional starting from the last one's orbitals": {"PBEsol": 13.6, "r²SCAN": 12.1, "LAK": 11.1}, "run_times": ["single points of the ground state in VASP, in PBEsol, then r²SCAN, then LAK, 2 runs (301 atoms): 2,178 to 3,814 s each on 32 vCPUs (AMD EPYC).", "single points with a core hole in VASP, in PBEsol, then r²SCAN, then LAK, 12 runs (301 atoms): 1,614 to 3,103 s each on 32 vCPUs (AMD EPYC, Intel Xeon)."]}